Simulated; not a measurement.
{"formula": "Ti2FeNiSb2", "space_group": "I-42d", "property": "effective masses", "method": {"name": "r²SCAN without spin–orbit coupling or phonons, as the bare bands' conductivity masses, averaged over each edge's carriers at 300 K", "program": "The DFT code and BoltzTraP2 26.3.1", "known_error": "We have no test on the edges of a gap that may lie between d levels, whose masses depend strongly on the functional."}, "notes": ["A carrier's mass is the harmonic mean over directions.", "The distance to the next band is the least at one k-point, among the states within 0.1 eV of the edge.", "Spin–orbit coupling on its heavy atoms can change the masses markedly.", "Spin–orbit coupling splits a degenerate valence top, and can make the holes' density-of-states mass lighter.", "Coordinates of k are in the reciprocal axes of the conventional cell."], "caution": "The crystal's structure or ground state is in some doubt; see the notes after the results.", "structure": {"cell": {"a": 5.883, "c": 11.745}, "sites": [["Ti", "8d", 0.2393, 0.25, 0.125], ["Fe", "4a", 0, 0, 0], ["Ni", "4b", 0, 0, 0.5], ["Sb", "8d", 0.7497, 0.25, 0.125]], "relaxed_in": "r²SCAN", "starting_structure": "a calculated one from the Open Quantum Materials Database"}, "values": {"electron_mass_mₑ": 1.3, "electron_masses_by_direction_mₑ": {"in the ab plane": 1.1, "along c": 1.7}, "electron_density_of_states_mass_mₑ": 1.9, "effective_density_of_conduction_states_at_300_K_per_cm3": 6.7e+19, "conduction_bottom_at": "near k = (0, 0, 0.74)", "distance_to_the_next_conduction_band_eV": 0.0, "hole_mass_mₑ": 2.1, "hole_masses_by_direction_mₑ": {"in the ab plane": 1.5, "along c": 12}, "hole_density_of_states_mass_mₑ": 6.8, "effective_density_of_valence_states_at_300_K_per_cm3": 4.4e+20, "valence_top_at": "zone-boundary point k = (0.5, 0.5, 0)", "distance_to_the_next_valence_band_eV": 0.0}, "ground_state": {"method": "r²SCAN", "program": "dft", "energy_above_hull_meV_per_atom": 0, "magnetic_order": "none"}, "notes_on_the_results": {"notes": ["Two bands meet at the valence top.", "The remaining notes are on the crystal's structure and ground state.", "Without spin–orbit coupling, a narrow gap in r²SCAN of a compound of Sb, Te, Hg or Tl can be too wide as well as too narrow."]}, "run_times": {"this_property": ["r²SCAN single point with band energies, 2 runs (12 atoms, 147 k-points): 17 s (bands at 30 k-points) and 21 s (bands at 18 k-points) on 4 vCPUs (AMD EPYC).", "r²SCAN single point with band energies, 4 runs (12 atoms, 147 k-points): from 21 s (bands at 185 k-points) to 42 s (bands at 320 k-points) on 16 vCPUs (AMD EPYC), summing to 2.4 min.", "BoltzTraP2, band interpolation and Boltzmann transport (12 atoms, 7 bands, 438 irreducible k-points): 12 s on 4 vCPUs (AMD EPYC).", "Together these used 41 vCPU-minutes."]}}